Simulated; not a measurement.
{"material": "amorphous SiO₂/largely crystalline HfO₂ with an oxide layer of 75% Y and 25% Mg", "family": "dipole layers between amorphous silica and largely crystalline hafnia", "design": {"dopant": "Mg", "codopant": "Y", "share": 75}, "added_cations_1e14_per_cm2": {"Mg": 1.81, "Y": 5.44}, "method": "Learned potentials made this structure. NEP89 quenched the two films, and PET-MAD relaxed them, and then, with every mass set to 25 u, melted the middle of the stack at 5000 K, held it at 3200 K for 4.5 ps, cooled it to 1400 K in 9 ps and then to 100 K, and relaxed it. r²SCAN at 500 eV (PAW, Γ point, dipole correction) then relaxed it for up to 12 steps, towards 0.12 eV/Å. Atoms tagged 0 stayed where the potentials put them, and those tagged 2 moved as one body. The undoped stacks' and crystalline oxides' values were calculated beforehand in the DFT code, with the same PAW files. A threshold shift is the vacuum step of a blank, which is the same stack with a layer of HfO₂, less this stack's.", "check_against_measurements": "This method missed its check: for six elements, differences between mean shifts were 0.32 V off, where 0.25 was allowed and predicting no change gives 0.44. That supports a large change's direction, and not its size. The other quantities are unchecked. Measured with Y alone, in other stacks: −0.14 V for 0.1 nm of its oxide, and −0.22 V for 0.7 nm (Zheng et al., IEEE Transactions on Electron Devices, 2022).", "limits": "There is no silicon channel, gate metal or fixed charge, and the layer was put at the interface by hand. The potentials have no explicit long-range electrostatics. PET-MAD's energies favour large dipoles more than r²SCAN's do, so it probably exaggerates differences between layers. The slab's free faces can set its gap. The melt's height is fixed by an assumed volume for each oxide, which the added thickness mostly repeats.", "note": "This is one small glass. Its step scatters from glass to glass by 0.6 to 1.2 V, depending on the layer, so only the mean of many is a prediction. A state's shares are as the DFT code divides it among the atoms, and another division would give other shares.", "zero_of_the_shifts": "The blank only adds HfO₂ to HfO₂, which should shift nothing, yet its vacuum step lies 0.26 ± 0.05 V from that of the stack with no layer, for an unknown cause. So the zero of these shifts is unsure by about that much, and those from the blank were mostly more negative than the measured ones.", "threshold_shift_of_all_cells_V": {"mean": -0.417, "standard_error": 0.074, "cells": 127, "mean_from_the_stack_with_no_layer": -0.151}, "r2SCAN": {"vacuum_step_hafnia_less_silica_eV": -0.936, "slab_gap_eV": 4.036, "highest_filled_state_shares": {"O": 0.94, "Si": 0.01, "Hf": 0.01, "Mg": 0.01, "Y": 0.02}, "lowest_empty_state_shares": {"O": 0.42, "Si": 0.0, "Hf": 0.57, "Mg": 0.0, "Y": 0.01}, "threshold_shift_V": 0.02, "largest_force_left_eV_per_angstrom": 0.065, "dopants": {"Mg": {"effective_coordination_number": 4.34, "oxygen_bond_angstrom": 2.017, "share_of_its_oxygens_on_Si": 0.67, "share_of_its_oxygens_on_Hf": 0.22}, "Y": {"effective_coordination_number": 5.14, "oxygen_bond_angstrom": 2.253, "share_of_its_oxygens_on_Si": 0.52, "share_of_its_oxygens_on_Hf": 0.62}}, "Si_O_Si_bridges": 41, "oxygens_on_one_Si": 14, "O_O_bonds": 0}, "structure_from_the_learned_potentials": {"cell_angstrom": [10.5, 10.5, 29.0], "elements": "O O O O O O O O O O Si O O Si O Si O Si Si Si O O Si O Si Si O O O O O O O O O Si Si Si Si O O O O Si Si Si Si O O O O O O Si O Si Si Si O Si Si O O O Si O O O O O O O O O Hf O O Hf O O O O Hf Hf O Hf Hf O O O O O O O Hf Hf Hf O O O Hf O O O O Hf O O O O O Hf Hf O O O O Hf O O O Hf Hf O O Hf Hf O O O Hf O Hf O O Hf Hf O Hf O Hf O O O O O O O Mg Y Mg O O Y Y O O O O O Y Y Y", "tags": "1111110101100110011011001100011111101000000011001010110101000101010000002122121222221111211211111221122111122212122222112121221122222111112122111111111111111111111", "positions_angstrom": [[4.819, 6.912, 13.005], [5.42, 4.481, 12.37], [8.673, 2.794, 13.635], [0.384, 1.356, 10.734], [10.16, 4.118, 10.557], [7.536, 2.138, 16.555], [4.453, 9.65, 6.863], [7.863, 0.36, 13.967], [8.537, 1.467, 6.414], [9.355, 6.946, 10.693], [4.285, 5.562, 12.188], [7.376, 3.233, 5.101], [0.946, 4.693, 7.103], [2.062, 3.824, 13.206], [5.727, 0.271, 10.735], [6.876, 3.673, 9.025], [5.668, 2.308, 6.626], [4.642, 0.354, 11.994], [0.833, 2.953, 10.489], [7.638, 4.477, 6.142], [7.627, 4.682, 10.094], [7.024, 2.105, 9.434], [7.037, 1.801, 5.886], [3.736, 7.984, 8.922], [8.872, 1.255, 13.12], [9.421, 0.722, 10.22], [4.227, 7.091, 6.515], [0.634, 2.072, 6.694], [2.06, 8.692, 6.996], [10.4, 0.572, 13.37], [2.889, 5.196, 12.907], [4.066, 5.993, 10.622], [8.964, 9.664, 10.465], [8.569, 1.366, 11.492], [0.485, 8.658, 11.613], [10.15, 5.696, 7.127], [10.06, 8.45, 10.305], [1.544, 3.213, 7.432], [5.978, 0.838, 9.273], [6.539, 0.26, 5.509], [0.088, 8.867, 8.829], [5.784, 6.479, 8.492], [7.687, 3.846, 7.64], [4.573, 2.698, 7.752], [5.759, 8.114, 12.331], [4.85, 7.067, 9.692], [0.469, 8.68, 7.247], [9.09, 5.178, 6.002], [5.839, 7.856, 10.728], [5.279, 3.87, 8.667], [4.99, 9.435, 12.739], [10.352, 9.984, 6.471], [1.81, 3.208, 11.722], [0.514, 10.496, 14.851], [9.738, 0.863, 8.601], [0.272, 7.589, 15.946], [5.798, 6.813, 6.884], [9.139, 5.333, 10.126], [4.536, 1.378, 8.708], [9.944, 0.983, 7.001], [3.575, 8.362, 7.333], [1.852, 7.533, 16.289], [6.461, 5.6, 6.055], [0.104, 1.09, 15.944], [6.073, 9.755, 6.726], [3.14, 0.364, 11.53], [9.519, 5.755, 8.62], [6.605, 8.215, 6.574], [3.15, 3.108, 7.091], [6.627, 10.364, 8.142], [1.504, 2.949, 9.02], [10.481, 7.232, 6.73], [4.63, 1.38, 22.081], [9.978, 7.407, 17.3], [1.128, 8.101, 23.471], [1.125, 9.355, 21.888], [5.033, 10.354, 15.49], [6.376, 5.517, 22.371], [6.225, 3.19, 18.885], [1.13, 6.63, 22.083], [6.376, 4.142, 23.841], [8.124, 9.357, 21.888], [9.877, 5.518, 22.371], [4.629, 2.85, 23.473], [7.374, 8.059, 16.3], [1.312, 4.133, 19.553], [6.393, 3.77, 16.91], [9.971, 5.016, 20.1], [8.127, 6.632, 22.081], [9.378, 8.274, 19.537], [0.882, 2.426, 18.373], [1.131, 4.104, 21.891], [3.467, 7.861, 18.929], [6.288, 0.153, 20.295], [4.74, 9.286, 19.7], [0.724, 9.194, 19.761], [9.354, 1.907, 17.476], [2.879, 1.702, 23.898], [2.877, 4.143, 23.849], [9.999, 0.141, 20.255], [8.049, 4.256, 19.746], [9.873, 1.703, 23.898], [2.879, 6.953, 23.899], [1.794, 4.916, 17.718], [10.144, 6.519, 14.879], [8.137, 7.332, 18.007], [10.333, 8.993, 15.086], [6.377, 9.393, 23.846], [8.128, 1.385, 22.072], [4.628, 6.632, 22.079], [2.832, 10.347, 20.288], [9.875, 0.267, 22.372], [4.684, 4.184, 19.733], [6.376, 6.951, 23.898], [9.877, 6.953, 23.897], [4.634, 9.356, 21.886], [4.625, 4.105, 21.89], [2.877, 0.267, 22.371], [9.8, 3.624, 16.37], [8.785, 2.542, 19.235], [1.126, 1.38, 22.088], [3.234, 6.421, 17.606], [4.629, 8.101, 23.471], [4.405, 7.312, 16.231], [2.878, 9.394, 23.84], [8.127, 2.851, 23.467], [2.621, 1.128, 18.582], [6.326, 5.307, 20.346], [8.127, 4.109, 21.885], [6.382, 1.7, 23.896], [8.127, 8.102, 23.472], [9.876, 4.145, 23.842], [6.38, 0.265, 22.37], [2.89, 5.341, 20.154], [1.393, 9.984, 18.119], [9.296, 4.57, 14.559], [8.064, 9.927, 19.704], [7.218, 4.889, 15.259], [1.127, 2.853, 23.475], [2.912, 1.528, 16.663], [2.878, 5.515, 22.376], [9.872, 9.394, 23.843], [4.313, 10.418, 18.185], [6.704, 8.437, 19.082], [8.783, 5.527, 12.89], [3.121, 2.819, 19.623], [8.442, 0.012, 17.826], [5.241, 3.072, 15.498], [1.446, 10.42, 12.121], [6.118, 6.837, 15.034], [4.05, 1.539, 14.927], [7.739, 5.37, 18.019], [0.715, 4.158, 14.048], [6.358, 3.109, 13.615], [9.3, 7.522, 13.064], [4.684, 5.002, 17.815], [2.067, 10.252, 14.544], [7.115, 7.933, 13.205], [2.748, 2.838, 14.251], [5.04, 1.517, 13.049], [3.331, 9.429, 16.325], [7.071, 10.39, 15.943], [1.487, 3.174, 16.155]]}, "structure_after_r2SCAN": {"cell_angstrom": [10.5, 10.5, 29.0], "elements": "O O O O O O O O O O Si O O Si O Si O Si Si Si O O Si O Si Si O O O O O O O O O Si Si Si Si O O O O Si Si Si Si O O O O O O Si O Si Si Si O Si Si O O O Si O O O O O O O O O Hf O O Hf O O O O Hf Hf O Hf Hf O O O O O O O Hf Hf Hf O O O Hf O O O O Hf O O O O O Hf Hf O O O O Hf O O O Hf Hf O O Hf Hf O O O Hf O Hf O O Hf Hf O Hf O Hf O O O O O O O Mg Y Mg O O Y Y O O O O O Y Y Y", "tags": "1111110101100110011011001100011111101000000011001010110101000101010000002122121222221111211211111221122111122212122222112121221122222111112122111111111111111111111", "positions_angstrom": [[4.92, 6.789, 12.921], [5.383, 4.327, 12.189], [8.682, 2.746, 13.49], [0.377, 1.376, 10.743], [10.146, 4.098, 10.52], [7.463, 2.041, 16.336], [4.453, 9.65, 6.863], [7.682, 0.412, 13.778], [8.537, 1.467, 6.414], [9.322, 6.984, 10.632], [4.31, 5.476, 12.1], [7.376, 3.233, 5.101], [0.946, 4.693, 7.103], [2.067, 3.827, 13.112], [5.749, 0.202, 10.706], [6.876, 3.673, 9.025], [5.668, 2.308, 6.626], [4.592, 0.249, 11.891], [0.818, 2.955, 10.466], [7.638, 4.477, 6.142], [7.608, 4.684, 10.084], [7.008, 2.106, 9.424], [7.037, 1.801, 5.886], [3.736, 7.984, 8.922], [8.801, 1.209, 12.977], [9.451, 0.719, 10.202], [4.227, 7.091, 6.515], [0.634, 2.072, 6.694], [2.06, 8.692, 6.996], [10.259, 0.423, 13.221], [2.936, 5.185, 12.897], [4.041, 5.984, 10.574], [9.037, 9.665, 10.516], [8.506, 1.381, 11.369], [0.538, 8.555, 11.595], [10.15, 5.696, 7.127], [10.093, 8.433, 10.293], [1.544, 3.213, 7.432], [5.978, 0.838, 9.273], [6.539, 0.26, 5.509], [0.088, 8.867, 8.829], [5.784, 6.479, 8.492], [7.687, 3.846, 7.64], [4.573, 2.698, 7.752], [5.776, 8.063, 12.272], [4.845, 7.058, 9.672], [0.469, 8.68, 7.247], [9.09, 5.178, 6.002], [5.875, 7.822, 10.677], [5.279, 3.87, 8.667], [4.902, 9.325, 12.654], [10.352, 9.984, 6.471], [1.867, 3.256, 11.62], [0.417, 10.395, 14.68], [9.738, 0.863, 8.601], [0.206, 7.508, 15.81], [5.798, 6.813, 6.884], [9.122, 5.336, 10.16], [4.536, 1.378, 8.708], [9.944, 0.983, 7.001], [3.575, 8.362, 7.333], [1.797, 7.428, 16.045], [6.461, 5.6, 6.055], [0.052, 1.012, 15.751], [6.073, 9.755, 6.726], [3.118, 0.244, 11.347], [9.519, 5.755, 8.62], [6.605, 8.215, 6.574], [3.15, 3.108, 7.091], [6.627, 10.364, 8.142], [1.504, 2.949, 9.02], [10.481, 7.232, 6.73], [4.538, 1.319, 21.804], [9.996, 7.356, 17.214], [1.036, 8.04, 23.194], [1.033, 9.294, 21.611], [4.955, 10.276, 15.318], [6.285, 5.456, 22.094], [6.146, 3.108, 18.651], [1.038, 6.569, 21.806], [6.284, 4.081, 23.564], [8.032, 9.296, 21.611], [9.786, 5.458, 22.094], [4.538, 2.789, 23.196], [7.38, 7.977, 16.133], [1.234, 4.059, 19.29], [6.352, 3.683, 16.686], [9.88, 4.959, 19.824], [8.035, 6.572, 21.804], [9.266, 8.215, 19.364], [0.793, 2.337, 18.159], [1.039, 4.043, 21.614], [3.387, 7.798, 18.67], [6.196, 0.094, 20.024], [4.675, 9.2, 19.449], [0.639, 9.119, 19.492], [9.278, 1.812, 17.262], [2.788, 1.641, 23.622], [2.785, 4.082, 23.572], [9.927, 0.084, 19.973], [7.97, 4.181, 19.497], [9.781, 1.643, 23.621], [2.788, 6.893, 23.622], [1.716, 4.825, 17.46], [10.014, 6.45, 14.779], [8.101, 7.258, 17.842], [10.246, 8.905, 14.964], [6.285, 9.333, 23.569], [8.036, 1.324, 21.795], [4.536, 6.571, 21.802], [2.72, 10.266, 20.024], [9.783, 0.206, 22.095], [4.607, 4.114, 19.467], [6.284, 6.89, 23.621], [9.786, 6.892, 23.62], [4.542, 9.296, 21.609], [4.533, 4.044, 21.613], [2.785, 0.207, 22.094], [9.712, 3.535, 16.158], [8.687, 2.457, 19.006], [1.035, 1.319, 21.811], [3.163, 6.332, 17.38], [4.537, 8.04, 23.194], [4.354, 7.262, 16.044], [2.786, 9.334, 23.563], [8.036, 2.79, 23.19], [2.542, 1.046, 18.351], [6.239, 5.249, 20.067], [8.036, 4.048, 21.608], [6.29, 1.64, 23.618], [8.035, 8.041, 23.195], [9.784, 4.084, 23.565], [6.288, 0.204, 22.093], [2.813, 5.286, 19.859], [1.32, 9.895, 17.846], [9.254, 4.518, 14.361], [7.982, 9.876, 19.466], [7.191, 4.788, 15.022], [1.036, 2.792, 23.198], [2.83, 1.421, 16.438], [2.787, 5.454, 22.098], [9.781, 9.334, 23.566], [4.241, 10.348, 17.961], [6.619, 8.369, 18.84], [8.845, 5.472, 12.621], [3.039, 2.756, 19.365], [8.384, -0.08, 17.581], [5.187, 3.015, 15.29], [1.518, 10.26, 12.149], [6.097, 6.738, 14.936], [4.004, 1.485, 14.776], [7.679, 5.302, 17.765], [0.703, 4.17, 13.918], [6.339, 2.958, 13.44], [9.292, 7.498, 12.947], [4.625, 4.92, 17.542], [1.952, 10.135, 14.285], [7.128, 7.94, 13.158], [2.689, 2.77, 14.12], [4.937, 1.423, 12.94], [3.257, 9.336, 16.122], [6.988, 10.295, 15.744], [1.402, 3.083, 15.959]]}, "run_times": ["melt and quench of 2 cells with the learned potential PET-MAD, 64 runs (163 atoms): 2,088 to 6,359 s each on 4 vCPUs (AMD EPYC, Intel Xeon).", "r²SCAN relaxation, 127 runs (163 atoms): 118 to 863 s each on 16 vCPUs (AMD EPYC, Intel Xeon).", "HSE06 single point, 4 runs (163 atoms): 732 to 803 s each on 16 vCPUs (AMD EPYC, Intel Xeon)."]}